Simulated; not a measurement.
{"formula": "Y2Ni3ZnGa4", "space_group": "P-4m2", "property": "optical response and colour of a metal", "method": {"name": "r²SCAN", "program": "dft", "known_error": "In our tests on 21 metals, its reflectance near 633 nm missed the measured one by 4 percentage points in the median, but by 19 to 28 in copper, TiN and AuAl₂, and in an earlier test by 38 in VN."}, "notes": ["The spectrum is that of independent particles, without local fields or spin–orbit coupling. The free electrons' damping isn't calculated, but taken as 0.1 eV. The transitions between bands are smeared by 0.1 eV, and their lifetimes, which would smooth peaks and dips, are left out.", "A reflectance is a flat surface's at normal incidence, and the colour is that of its mirror reflection in daylight. They and ε are means over polarisations. The film is free-standing and has that mean ε, and the sunlight is AM1.5G. The sphere is far smaller than the wavelength, and a value for a range is a mean over photon energy.", "The lowest plasmon is taken as the first energy at which ε₁ rises through zero with an ε₂ under 2, or under 5 if that zero is sharp. The strongest peak of energy loss can lie far higher. Over 8 eV ε₁ often grazes zero, so the plasmon can be many eV wide, and another zero could have counted. Its energy hasn't been tested against measurement."], "values": {"unscreened_plasma_energy_of_free_electrons_eV": 4.78, "least_unscreened_plasma_energy_over_polarisations_eV": 3.14, "polarisation_of_plasmon_and_onset": "across c", "lowest_plasmon_eV": 14.08, "interband_onset_eV": null, "reflectance_percent": {"450 nm": 44, "550 nm": 50, "633 nm": 62, "650 nm": 63}, "permittivity_at_633_nm": {"ε1": -8.0, "ε2": 12}, "interband_ε2": {"0.5 eV": 82, "0.75 eV": 45, "1 eV": 29, "1.25 eV": 20, "1.5 eV": 17, "2 eV": 11, "3 eV": 9.9, "5 eV": 7.9}, "plasmonic_quality_−ε1/ε2_at_633_nm": 0.65, "colour_CIELAB": {"L*": 78, "a*": 3, "b*": 8, "C*": 9}, "sunlight_absorbed_by_an_opaque_piece_percent": 36, "daylight_through_a_10_nm_film_percent": 36, "width_of_hyperbolic_range_eV": 0.0, "absorption_of_a_small_sphere_in_water_um2_per_um3": {"400 to 700 nm": 24, "700 to 1350 nm": 5.5}, "mean_interband_ε2_from_800_to_2500_nm": 34}, "structure": {"cell": {"a": 4.038, "c": 10.083}, "sites": [["Y", "2g", 0, 0.5, 0.257], ["Ni", "1a", 0, 0, 0], ["Ni", "2g", 0, 0.5, 0.6281], ["Zn", "1b", 0.5, 0.5, 0], ["Ga", "1c", 0.5, 0.5, 0.5], ["Ga", "1d", 0, 0, 0.5], ["Ga", "2g", 0, 0.5, 0.8595]], "relaxed_in": "r²SCAN", "starting_structure": "a calculated one from the Alexandria database"}, "ground_state": {"method": "r²SCAN", "program": "dft", "energy_above_hull_meV_per_atom": 36, "magnetic_order": "none"}, "notes_on_the_results": {"notes": ["The free electrons' plasma energy is 4.78 eV (5.4 across c and 3.1 along c). The plasmon is given for light polarised across c, where the crystal conducts best. That polarisation's ε₁ first rises through zero at 3.26 eV, but with an ε₂ of 8.3 that is too damped to count as a plasmon. The lowest zero that is sharp, or has little loss, is the plasmon at 14.08 eV.", "For light polarised across c, the ε₂ of the transitions between bands is already over 1 at 0.3 eV, the lowest energy that is looked at, so no onset is given. A clear window, in which it stays under 1 just above the plasmon, is looked for only where the plasmon lies under 5 eV.", "The absorption of a small sphere of it in water has no strong, clear peak between 0.5 and 5 eV, but rises to 56 μm² per μm³ by 5 eV. The sphere's plasmon needs ε₁ near −3.5 and a small ε₂.", "From 3.26 eV to 4.18 eV, ε₁ is negative for one polarisation and positive for another, and that is the widest of several such stretches. But to count as hyperbolic it has to be larger in size than ε₂ in both, and no such range is 0.05 eV wide. Within that stretch it comes nearest at 3.68 eV, where ε is 1.1 + 8.7i across c and −0.96 + 9.6i along c."]}, "run_times": {"this_property": ["r²SCAN single point with independent-particle optics (10 atoms, 384 k-points, 192-point k-mesh for the optics, 149 bands, k·p interpolation between the k-points): 1.9 min on 4 vCPUs (AMD EPYC)."]}}